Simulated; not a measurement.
{"formula": "Sr5Mo2N7", "space_group": "P-1", "property": "point defect", "of": {"defect": "interstitial H"}, "method": {"name": "DD-RSH-CAM supercell at one k-point, with the atoms held where r²SCAN left them after a search in PBEsol, and corrected for its size", "program": "VASP 6.6.1, with our DFT code for the band gap and the permittivities, and pydefect 0.10.1 for the correction", "known_error": "Hydrogen's levels were 0.13 eV from measured ones on average in eight semiconductors."}, "notes": ["Charges from +1 to −1 were calculated, in a supercell of 56 atoms whose images lie 9.9 Å apart. There, at one mean-value k-point, away from Γ, VASP relaxed 13 defect structures with PBEsol, and then, with r²SCAN, the best at each charge that the defect held. A relaxation stops, often at its first step in the second functional, once it is predicted to gain under 4 meV more in the first or 8 meV in the second, and that gain is counted. One that runs out of steps may have up to 50 meV left. The size correction (after Kumagai and Oba) uses a static permittivity of 12.0 to 18.0 by axis.", "VASP then ran DD-RSH-CAM on three of the defect's structures and on the perfect cell, with the atoms held. Those are the states that were stable in r²SCAN or might become so, and the hybrid hasn't tested any other charge. The valence-band top is the perfect cell's highest level, moved by r²SCAN's step from its k-point to the true top, and the gap of 2.7 eV is DD-RSH-CAM's by our DFT code. DD-RSH-CAM's share of exact exchange falls from 100% at short range to 19% at long range, which is the inverse of the crystal's electronic permittivity, and is half way between at 0.4 Å. Where a band edge is made of d levels whose shell isn't full, DD-RSH-CAM's gap can be far too wide: by 1 to 3 eV in the monoxides from MnO to NiO (Liu et al., 2020, J. Phys.: Condens. Matter 32, 015502). In our tests it is 0.7 eV too wide in TiO₂, whose shell is empty, and in LiCoO₂, whose cobalt has no moment, it is 6.5 eV where HSE06 gives 4.2.", "Only its likeliest places were calculated, so a lower one may have been missed. Only the nearest neighbours are listed, so longer bonds may be left out.", "The remaining notes are on the crystal's structure and ground state.", "The gap in r²SCAN is typically 20 to 30% too narrow, by our tests."], "structure": {"cell": {"a": 6.453, "b": 9.26, "c": 9.316, "alpha": 64.71, "beta": 83.38, "gamma": 89.38}, "sites": [["Sr", "2i", 0.0959, 0.2087, 0.4241], ["Sr", "2i", 0.2057, 0.4158, 0.6483], ["Sr", "2i", 0.237, 0.0115, 0.0595], ["Sr", "2i", 0.3473, 0.5904, 0.1746], ["Sr", "2i", 0.3972, 0.845, 0.7383], ["Mo", "2i", 0.0783, 0.3563, 0.0252], ["Mo", "2i", 0.3802, 0.785, 0.4134], ["N", "2i", 0.0318, 0.5518, 0.8234], ["N", "2i", 0.0892, 0.8082, 0.9645], ["N", "2i", 0.15, 0.6729, 0.3989], ["N", "2i", 0.2694, 0.9491, 0.4584], ["N", "2i", 0.3476, 0.2991, 0.0514], ["N", "2i", 0.451, 0.1359, 0.783], ["N", "2i", 0.4672, 0.3465, 0.4223]], "relaxed_in": "r²SCAN", "starting_structure": "a measured one from the Crystallography Open Database"}, "values": {"host_band_gap_eV": 2.66, "stable_charges": [1, -1], "transition_levels": [{"charges": "+1/-1", "above_valence_band_eV": 1.43, "below_conduction_band_eV": 1.23}]}, "ground_state": {"method": "r²SCAN", "program": "our DFT code", "energy_above_hull_meV_per_atom": 0, "magnetic_order": "none"}, "notes_on_the_results": {"notes": ["As the Fermi level rises through the gap, the defect's charge goes from +1 to −1. (+1/−1) lies 1.43 eV above the valence-band top and 1.23 eV below the conduction-band bottom. It takes more than one electron at once (negative U), and there the charge 0 lies 0.50 eV higher.", "Counting from the valence-band top, the study from r²SCAN's energies, in HSE06's gap of 2.1 eV, has (+1/−1) at 0.94 eV. That puts (+1/−1) 1.15 eV below HSE06's conduction-band bottom.", "At a charge of +1, it has 1 N at 1.05 Å. At a charge of −1, it has 5 Sr at 2.46 to 2.96 Å and 3 N at 2.68 to 2.86 Å."]}, "run_times": {"this_property": ["Our DFT code, r²SCAN DFPT permittivity and Born charges with their ground state (28 atoms, 48 k-points, further k-points of its own for the field's response): 58 s on 16 vCPUs (AMD EPYC).", "Our DFT code, RPA@r²SCAN dielectric matrix at one q-point with its ground state (28 atoms, 2 k-points, 2,084 empty bands, 150 eV screening cutoff): 2.2 min on 16 vCPUs (AMD EPYC).", "Our DFT code, DD-RSH-CAM single point (28 atoms, 36 k-points): 6.2 min on 32 vCPUs (AMD EPYC).", "Our DFT code, DD-RSH-CAM's screened stand-in single point with band energies (28 atoms, 36 k-points, bands at 2 k-points): 5.0 min on 32 vCPUs (AMD EPYC).", "Our DFT code, r²SCAN single point (28 atoms, 24 k-points): 8 s on 16 vCPUs (AMD EPYC).", "Our DFT code, HSE06 single point with band energies (28 atoms, 36 k-points, bands at 2 k-points): 4.9 min on 32 vCPUs (AMD EPYC).", "Our DFT code, r²SCAN single point with band energies (28 atoms, 48 k-points, bands at 4 k-points): 15 s on 16 vCPUs (AMD EPYC).", "Our DFT code, r²SCAN DFPT Γ-point phonons, permittivity and Born charges with their ground state (28 atoms, 48 k-points, further k-points of its own for the field's response): 3.7 min on 16 vCPUs (AMD EPYC).", "pydefect, finite-size charge corrections, 27 runs: 2 to 3 s each on 4 vCPUs (AMD EPYC), summing to 55 s.", "Its runs, timed or not, include those on the perfect crystal, and the semilocal search for the defect's structures."]}}